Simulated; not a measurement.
{"formula": "La2RhIr3Sb4", "space_group": "P-4m2", "property": "magnetic ground state among collinear orders", "method": {"name": "r²SCAN", "program": "dft", "known_error": "On metals with no moment on V to Ni or in an f shell in our tests, it told rightly whether a magnet has a net moment or is an antiferromagnet in 4 of 7, gave moments to 7 of 18 that have no magnetic order, and made weak magnets' moments several times too large. Its competing phases and elements may have used any of our builds. Put on one zero, their energies agreed within 0.13 meV per atom in nine of ten, but about one magnetic run in fifty ended in another state."}, "notes": ["The moments are spins alone, and a site's is that within a sphere whose radius is about 0.4 of its atom's shortest bond.", "A label such as Ir1 counts that element's sites, in the structure's order.", "The values with spin–orbit coupling rest on a further run, with no atom moved and the spins started along c. All the others leave it out.", "The magnetic orders were compared without spin–orbit coupling, which is strong on Rh, and can change which is lowest."], "caution": "Some of these results are doubtful; see the notes after them.", "values": {"magnetic_order": "antiferromagnetic", "kind_of_order_is_decided_in_this_method": false, "net_moment_μB_per_formula_unit": 0.0, "site_moments_μB": {"Rh": [0.44, -0.44], "Ir1": [0.34, -0.34]}, "with_spin_orbit": {"sizes_of_spin_moments_μB": {"Rh": 0.38, "Ir": {"from": 0.0, "to": 0.28}}}, "without_it_on_the_same_k_points": {"sizes_of_spin_moments_μB": {"Rh": 0.42, "Ir": {"from": 0.0, "to": 0.33}}}, "list_of_orders": [{"order": "the ground state's order (spins opposed in none of the Rh–Rh pairs at 4.58 Å and all at 10.46 Å)", "energy_meV_per_magnetic_atom": -0.3}, {"order": "parallel spins", "energy_meV_per_magnetic_atom": 0}, {"order": "spins opposed in all of the Rh–Rh pairs at 4.58 Å and none at 10.46 Å (no moment on Ir)", "energy_meV_per_magnetic_atom": 8.6}, {"order": "spins opposed in all of the Rh–Rh pairs at 4.58 Å and half at 10.46 Å (no moment on Ir)", "energy_meV_per_magnetic_atom": 9.1}]}, "structure": {"cell": {"a": 4.585, "c": 10.428}, "sites": [["La", "2g", 0, 0.5, 0.2478], ["Rh", "1a", 0, 0, 0], ["Ir", "1b", 0.5, 0.5, 0], ["Ir", "2g", 0, 0.5, 0.6202], ["Sb", "1c", 0.5, 0.5, 0.5], ["Sb", "1d", 0, 0, 0.5], ["Sb", "2g", 0, 0.5, 0.8695]], "relaxed_in": "r²SCAN", "starting_structure": "a calculated one from the Alexandria database"}, "ground_state": {"method": "r²SCAN", "program": "dft", "energy_above_hull_meV_per_atom": 6}, "notes_on_the_results": {"notes": ["By their coarse meshes of k-points, the list's energies can be several meV off.", "The magnetic order is undecided, since the lowest states are too close to rank with confidence. One of them has a net moment of 0.8 μB per formula unit, and the values are for another. Spins are parallel out to 10.25 Å, and opposed in all of the Ir1–Ir1 pairs at 10.43 Å and in all of the Rh–Rh pairs at 10.43 Å. The spins form alternating (001) layers, 10.4 Å apart. DFT often gives a metal weak moments that the real one lacks, so this one's may not be real.", "This is the lowest state found from 12 collinear starts. The list's distances and energies, per magnetic atom, are from rougher runs with fewer k-points, on the structure relaxed from parallel spins. With the two compared states relaxed and with the full k-points, this state lies 0.4 meV per magnetic atom below parallel spins. The list leaves out further states, from +10.2 up. The atoms that count as magnetic here are all of the Rh and 1/3 of the Ir."]}}